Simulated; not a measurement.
{"formula": "Cs3InGa8", "space_group": "I-4m2", "property": "refractive index and optical absorption", "method": {"name": "r²SCAN by independent particles, moved to HSE06's gap, without excitons, local fields, phonons or spin–orbit coupling", "program": "dft", "known_error": "In our tests on 54 crystals with direct gaps over 1.2 eV, it missed the refractive index measured below the gap by 3% on average, while Abbe numbers were about a quarter too high, and absorption near the edge was often only half the measured."}, "notes": ["Coordinates of k are in the reciprocal axes of the conventional cell."], "caution": "The crystal's structure or ground state is in some doubt; see the notes after the results.", "structure": {"cell": {"a": 6.483, "c": 15.619}, "sites": [["Cs", "2a", 0, 0, 0], ["Cs", "4f", 0, 0.5, 0.129], ["In", "2b", 0, 0, 0.5], ["Ga", "8i", 0.2076, 0, 0.2245], ["Ga", "8i", 0.3115, 0, 0.3824]], "relaxed_in": "r²SCAN", "starting_structure": "a calculated one from the Open Quantum Materials Database"}, "values": {"refractive_index_at_long_wavelengths": 5.03, "electronic_permittivity": 25.3, "refractive_index_at_589_nm": 4.5, "refractive_index_at_589_nm_by_polarisation": {"across c": 3.77, "along c": 5.77}, "birefringence_at_long_wavelengths": 0.784, "birefringence_at_589_nm": 1.998, "abbe_number": null, "onset_of_direct_absorption_at_1_per_μm_eV": 0.77, "onset_above_band_gap_eV": 0.21, "onset_of_direct_absorption_at_10_per_μm_eV": 0.92, "direct_absorption_at_589_nm_per_μm": 51, "efficiency_of_an_ideal_solar_cell_0.5_μm_thick_by_direct_absorption_percent": 14.9}, "ground_state": {"method": "r²SCAN", "program": "dft", "energy_above_hull_meV_per_atom": 0, "magnetic_order": "none"}, "notes_on_the_results": {"notes": ["Every transition is moved up by 0.17 eV, which makes the least direct gap 0.76 eV, as in HSE06. The band gap in HSE06 is 0.56 eV, and without phonons nothing is absorbed between the two.", "The transition across r²SCAN's least direct gap, at a point near k = (0.37, 0.37, 1), is allowed: its Kane energy 2|p|²/m is 2.39 eV, as a mean over polarisations (3.6 across c and 0.00 along c). Another strong transition lies only 0.13 eV higher, and isn't counted.", "Some polarisation reaches 1 per μm at 0.76 eV, and at 0.86 eV all of them do, a spread of 0.10 eV. By axis, it is first reached at 0.76 eV across c and 0.86 eV along c.", "Up to 8 eV, the mean ε₂, smoothed by 0.1 eV, has peaks of 30 at 1.1 eV and 30 at 2.4 eV.", "Light of 589 nm lies above the direct gap, so the index there is the real part of a complex one, which we haven't tested and which can change fast with the wavelength. The mean index doesn't rise from 656 nm to 486, where it is 4.91 and 3.54, so it has no Abbe number.", "Sunlight (AM1.5G) offers 64.5 mA/cm² above the band gap of 0.56 eV, of which a film 500 nm thick on a mirror, with no reflection at its front, absorbs 56.2 by direct transitions. With only the radiative loss of a perfect absorber with that gap, a film's efficiency would be 14.9%.", "The onsets share the error of HSE06's gap. In our tests on 27 semiconductors to which it gave under 1 eV, HSE06 missed the measured gap by 0.2 eV on average.", "The remaining notes are on the crystal's structure and ground state.", "In r²SCAN, a gap as narrow as this crystal's is often half the real one, or less."]}, "run_times": {"this_property": ["HSE06 single point with band energies (12 atoms, 75 k-points, bands at 10 k-points): 64 s on 16 vCPUs (Intel Xeon).", "r²SCAN single point with independent-particle optics (12 atoms, 147 k-points, 131 bands, k·p interpolation between the k-points): 1.9 min on 4 vCPUs (Intel Xeon).", "r²SCAN single point with independent-particle optics (12 atoms, 147 k-points, 1 k-point for the optics, 19 empty bands): 62 s on 4 vCPUs (Intel Xeon).", "Together these used 29 vCPU-minutes."]}}